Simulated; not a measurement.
{"formula": "V2N", "space_group": "P-31m", "property": "dilute substitutional solute", "of": {"solute": "Sb"}, "method": {"name": "r²SCAN supercell, relaxed in a fixed cell and corrected for its strain", "program": "dft", "known_error": "In pure non-magnetic metals, plain r²SCAN missed 22 measured heats of solution by 0.13 eV on average and up to 0.5, 32 changes of volume by 0.6 Å³ and up to 3.8, with transition metals' the worst, and 18 bindings with a vacancy by 0.07 eV and up to 0.2, and all three heats at saturation were 0.3 to 0.7 eV too high; no compound was checked."}, "notes": ["One atom of Sb took the place of one of V or N in a supercell of 72 atoms that repeats every 9.7 Å, and the atoms were relaxed in the fixed cell. Each of three unlike sites was calculated.", "An element's sites are numbered in the order in which the structure lists them."], "values": {"replaces": "V", "heat_of_solution_from_its_element_eV": 4.55, "chemical_potential_of_the_replaced_atom_for_that_heat_from_its_element_eV": -0.57, "heat_of_solution_at_saturation_eV": 4.55, "change_of_volume_Å3_per_solute_atom": 8.7}, "structure": {"cell": {"a": 4.874, "c": 4.519}, "sites": [["V", "6k", 0.3371, 0, 0.2455], ["N", "1a", 0, 0, 0], ["N", "2d", "1/3", "2/3", 0.5]], "relaxed_in": "r²SCAN", "starting_structure": "a calculated one from the Materials Project"}, "ground_state": {"method": "r²SCAN", "program": "dft", "energy_above_hull_meV_per_atom": 0, "magnetic_order": "none"}, "notes_on_the_results": {"notes": ["Its heat of solution on V is 4.55 eV, counted from rhombohedral Sb (space group R-3m). That is for the growth of the host that favours the solute most, with a chemical potential, counted from the element at 0 K, of −0.57 eV for V, in equilibrium with solid VN from the Materials Project. The heat would be 5.83 eV on N1 and 6.07 eV on N2, in the growth that favours each. So those differences needn't be site preferences. The Sb prefers the site of V to that of N1 by 2.36 eV where the host is grown poorest in V, and the site of V to that of N1 by 0.74 eV where it is poorest in N. None of the compounds of Sb that were calculated would form first in that growth, so the heat at saturation is the same. The higher the heat at saturation, the less dissolves.", "With the Sb on V, relaxing moves the nearest atoms: 3 N by 0.25 Å outwards on average. The Sb ends 0.12 Å off the site, and as nearest neighbours has 3 N at 2.20 to 2.28 Å. By the cell's stress and the host's bulk modulus, each atom of Sb would swell the crystal by 8.7 Å³, or 85% of a mean atom's volume. For the fixed cell's strain, 0.06 eV has been taken off its energy there. For a large misfit, larger cells changed the heats by up to 0.2 eV in our three tests, and may change them by more. This state has no moments, and no run started with one on the solute.", "On N1 the Sb would change the volume by +19.0 Å³, ends 0.95 Å off the site, and has 6 V at 2.35 to 2.67 Å. On N2 it would change the volume by +23.3 Å³, and has 6 V at 2.41 to 2.45 Å and 2 N at 2.79 Å.", "No site between the atoms was calculated. Each cell was relaxed again after the Sb had been pushed 0.3 Å off its place, so that no symmetry could hold it. That lowered the cell's energy by 1.44 eV for the lone Sb on N1, and the results above are for that form. A lower form may still have been missed. Zero-point motion and the entropy of vibrations are left out."]}, "run_times": {"this_property": ["Choice of a supercell: 2 s on 16 vCPUs (AMD EPYC).", "r²SCAN single point, 3 runs (9 atoms, 1,536 k-points): 48 to 49 s each on 4 vCPUs (Intel Xeon), summing to 2.4 min.", "r²SCAN single point, 8 runs (72 atoms): from 82 s (3×3×3 k-mesh, spin-polarised) to 4.2 min (192 k-points) on 16 vCPUs, summing to 21 min.", "r²SCAN relaxation in a fixed cell, 10 runs (72 atoms, 3×3×3 k-mesh): from 22 s (5 steps) to 4.9 min (6 steps) on 16 vCPUs, summing to 24 min.", "Together these used 12 vCPU-hours.", "Its runs, timed or not, include those on the perfect crystal, but not any shared ones behind its elements' energies and its competing phases."]}}